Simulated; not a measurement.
{"material": "C2/m TaSb₂(001) on Fm-3m NiSi₂(110)", "family": "joints between two conductors", "design": {"substrate": "NiSi2", "film": "TaSb2", "fit": 1}, "method": "One abrupt interface between two stoichiometric slabs in vacuum, at 0 K, with the film strained to the substrate. Indices are on the axes of each space group's standard setting. Each crystal was relaxed beforehand in r²SCAN+rVV10 in VASP. The learned potential PET-MAD ranked its faces and endings, and with D3 chose the arrangement, and but for magnetic metals and some other magnets set the film's thinning and inner displacements and each slab's far face, which DFT holds as they are. r²SCAN+rVV10 in our DFT code (PAW, 480 eV, dipole correction) relaxed up to 6 Å on each side of the interface, and the same atoms of each slab alone, for up to three pairs of endings. The values are those of the pair with the highest work of separation less the cost of its two cuts, which is the potential's less what the bare slabs gain in DFT.", "check_against_measurements": {"summary": "The works were compared with published values for 30 pairs. The 6 pairs of solid elements, whose values rest on estimated surface energies, were 0.27 J/m² off (root mean square), but the 24 of a metal on a carbide, nitride or boride, mostly measured as liquid drops and then raised by 28% (the median by which the solid metals' calculated surface energies exceed their liquids' measured surface tensions), were 1.3 J/m² too high on average, and their differences hardly beat predicting none (1.15 against 1.26 J/m²). The work functions of 41 faces, nearly all of elements, were 0.31 eV off, and 0.11 eV too low on average. Works between other compounds, and the distance, are unchecked. About a fifth of the library was added after this comparison: most of its magnets, ordered alloys and semimetals, every crystal of over 24 atoms, and those with Pr, Nd or a noble gas.", "properties": {"work of separation": {"bar": "missed, with an error in a change of 1.18 J/m², against a bar of 0.45 and 1.44 for predicting no change", "least_change_taken_as_resolved": "1.45 J/m²"}, "contact potential": {"bar": "missed, with an error in a change of 0.41 eV, against a bar of 0.30 and 0.82 for predicting no change", "least_change_taken_as_resolved": "0.45 eV"}}}, "warnings": ["Nothing tests how far the two crystals would react in time, or whether this interface could be grown. Other faces, endings or oxygen contents can give very different values."], "caution": "Some of these results are doubtful; see the notes after them.", "substrate": {"formula": "NiSi2", "space_group": "Fm-3m", "lattice_lengths_A": [5.375, 5.375, 5.375], "face": "(110)", "cells_in_the_ending": 1, "outer_planes_before_relaxing": "NiSi₂, NiSi₂ at 1.9 Å", "on_the_relaxed_bare_face": "each element's outermost atom lies at a depth of 0.0 Å for Si and 0.1 Å for Ni", "bare_work_function_eV": 4.73}, "film": {"formula": "TaSb2", "space_group": "C2/m", "lattice_lengths_A": [10.245, 3.672, 8.328], "face": "(001)", "cells_in_the_ending": 1, "outer_planes_before_relaxing": "Ta, Sb at 0.6 Å, Sb at 2.2 Å, Ta at 2.7 Å", "on_the_relaxed_bare_face": "each element's outermost atom lies at a depth of 0.0 Å for Sb and 0.1 Å for Ta", "note": "The lattice lengths are the unstrained crystal's, and the bare levels the strained film's.", "bare_work_function_eV": 3.82}, "fit": "2 cells of TaSb₂(001) on 2 of NiSi₂(110), with [010] along [1-10], in 40.9 Å² and 66 atoms; the film is strained by +4.9% and +3.5% in the plane and −3.5% along its normal", "values": {"work_of_separation_J_per_m2": 2.79, "shortest_distance_across_A": 2.56, "contact_potential_eV": -0.91}, "standard_errors": {}, "definitions": {"work_of_separation_J_per_m2": "The energy to part the interface into two relaxed slabs, with the film still strained.", "shortest_distance_across_A": "The shortest distance between an atom of the substrate and one of the film.", "contact_potential_eV": "The film's work function less the substrate's, on the bare faces that join."}, "search": ["the learned potential PET-MAD, with D3's dispersion, relaxed 30 placings of 3 pairs of endings, and has a work of separation of 2.90 J/m² for this one", "NiSi₂ ends, before relaxing and in one cell of its face, in NiSi₂, NiSi₂ at 1.9 Å", "TaSb₂ ends, before relaxing and in one cell of its face, in Ta, Sb at 0.6 Å, Sb at 2.2 Å, Ta at 2.7 Å"], "other_endings": ["in the same DFT with TaSb₂ ending in Sb, Ta at 2.0 Å, Sb at 2.5 Å, which ranks 1.27 J/m² behind: contact potential −0.06 eV and work of separation 1.28 J/m², with a bare work function of 4.67 eV for TaSb₂ and Sb–Ni nearest across (its joined cell's furthest atom, of Sb, moved 1.56 Å; less sure, for a rearranged joined cell and a rearranged bare slab)"], "bonding": "shortest distance across 2.56 Å (Ta–Si, the film's atom first); contacts within 1.17 times their covalent radii and 0.7 Å of both atoms' shortest: Ta–Si 14.7 per nm² at 2.56–3.02 Å, Sb–Ni 4.9 per nm² at 2.67 Å, Sb–Si 4.9 per nm² at 2.92 Å, Ta–Ni 4.9 per nm² at 2.97 Å", "structure": {"cell_A": [[3.8, 0.0, 0.0], [0.0, 10.749, 0.0], [0.0, 0.0, 40.32]], "symbols": "Ni Si Si Ni Si Si Ni Si Si Ni Si Si Ni Si Si Ni Si Si Ni Si Si Ni Si Si Ni Si Si Ni Si Si Ni Si Si Ni Si Si Ni Si Si Ni Si Si Sb Sb Ta Sb Sb Ta Sb Sb Ta Sb Sb Ta Sb Sb Ta Sb Sb Ta Sb Sb Ta Sb Sb Ta", "substrate_atoms": 42, "positions_from_the_learned_potential_A": [[0.0, 0.0, 7.56], [1.9, 1.43, 7.45], [1.9, 3.95, 7.44], [1.9, 2.69, 9.49], [0.0, 4.03, 9.34], [0.0, 1.35, 9.34], [3.8, 0.0, 11.29], [1.9, 1.33, 11.29], [1.9, 4.05, 11.29], [1.9, 2.69, 13.17], [0.0, 4.03, 13.17], [0.0, 1.34, 13.17], [0.0, 10.75, 15.06], [1.89, 1.34, 15.06], [1.91, 4.03, 15.06], [1.91, 2.68, 16.91], [0.06, 4.01, 16.93], [3.71, 1.3, 16.99], [3.29, 10.66, 18.83], [1.46, 1.4, 18.87], [2.44, 3.95, 18.95], [0.0, 5.38, 7.56], [1.9, 6.8, 7.45], [1.9, 9.33, 7.44], [1.9, 8.06, 9.49], [0.0, 9.4, 9.34], [0.0, 6.73, 9.34], [3.8, 5.38, 11.29], [1.9, 6.7, 11.29], [1.9, 9.42, 11.29], [1.9, 8.06, 13.17], [0.0, 9.41, 13.17], [0.0, 6.72, 13.17], [3.79, 5.37, 15.06], [1.91, 6.71, 15.06], [1.89, 9.4, 15.06], [1.89, 8.06, 16.91], [3.74, 9.38, 16.93], [0.09, 6.68, 16.99], [0.51, 5.29, 18.83], [2.34, 6.77, 18.87], [1.36, 9.33, 18.95], [0.94, 7.26, 32.88], [2.85, 5.08, 32.33], [0.95, 6.01, 30.29], [0.95, 2.94, 29.83], [2.85, 5.26, 28.24], [0.95, 7.59, 27.71], [0.95, 3.16, 25.78], [0.95, 6.0, 25.31], [2.84, 6.94, 23.37], [2.81, 3.86, 22.86], [0.9, 6.19, 21.3], [0.9, 3.1, 20.8], [2.84, 1.88, 32.88], [0.95, 10.45, 32.33], [2.85, 0.63, 30.29], [2.85, 8.31, 29.83], [0.95, 10.63, 28.24], [2.85, 2.22, 27.71], [2.85, 8.54, 25.78], [2.85, 0.62, 25.31], [0.96, 1.56, 23.37], [1.0, 9.23, 22.86], [2.9, 0.81, 21.3], [2.91, 8.48, 20.8]], "relaxed_positions_A": [[0.0, 0.0, 7.56], [1.9, 1.43, 7.45], [1.9, 3.95, 7.44], [1.9, 2.69, 9.49], [0.0, 4.03, 9.34], [0.0, 1.35, 9.34], [3.8, 0.0, 11.29], [1.9, 1.33, 11.29], [1.9, 4.05, 11.29], [1.9, 2.69, 13.17], [0.0, 4.03, 13.17], [0.0, 1.34, 13.17], [0.03, 10.75, 15.06], [1.92, 1.35, 15.07], [1.89, 4.02, 15.07], [1.91, 2.69, 16.93], [0.06, 4.02, 16.96], [3.7, 1.31, 17.0], [3.29, 10.67, 18.86], [1.46, 1.38, 18.87], [2.43, 3.96, 18.97], [0.0, 5.38, 7.56], [1.9, 6.8, 7.45], [1.9, 9.33, 7.44], [1.9, 8.06, 9.49], [0.0, 9.4, 9.34], [0.0, 6.73, 9.34], [3.8, 5.38, 11.29], [1.9, 6.7, 11.29], [1.9, 9.42, 11.29], [1.9, 8.06, 13.17], [0.0, 9.41, 13.17], [0.0, 6.72, 13.17], [3.77, 5.38, 15.06], [1.88, 6.72, 15.07], [1.91, 9.4, 15.07], [1.89, 8.06, 16.93], [3.74, 9.4, 16.96], [0.1, 6.68, 17.0], [0.51, 5.3, 18.86], [2.34, 6.75, 18.87], [1.37, 9.33, 18.97], [0.94, 7.27, 32.92], [2.85, 5.09, 32.38], [0.95, 6.03, 30.34], [0.95, 2.95, 29.88], [2.85, 5.28, 28.29], [0.95, 7.61, 27.76], [0.95, 3.18, 25.82], [0.95, 6.01, 25.35], [2.83, 6.94, 23.41], [2.79, 3.82, 22.88], [0.91, 6.17, 21.35], [0.86, 3.08, 20.81], [2.84, 1.9, 32.92], [0.95, 10.47, 32.38], [2.85, 0.65, 30.34], [2.85, 8.33, 29.88], [0.95, 10.65, 28.29], [2.85, 2.24, 27.76], [2.85, 8.56, 25.82], [2.85, 0.64, 25.35], [0.97, 1.57, 23.41], [1.01, 9.2, 22.88], [2.89, 0.8, 21.36], [2.94, 8.46, 20.81]], "largest_force_eV_per_A": 0.015}, "notes_on_the_results": {"warnings": ["TaSb₂ has few states at its Fermi level, which its faces, strain or doping can therefore move, and it's calculated without spin–orbit coupling."]}, "run_times": ["structure search with the learned potential PET-MAD and D3 (66 atoms): 110 s on 16 vCPUs (AMD EPYC).", "r²SCAN+rVV10 relaxation of a slab in our DFT code, 5 runs (24 to 66 atoms): 41 to 234 s each on 16 vCPUs (AMD EPYC, Intel Xeon).", "r²SCAN+rVV10 single point of a slab in our DFT code, 5 runs (24 to 66 atoms): 135 to 477 s each on 16 vCPUs (Intel Xeon)."]}